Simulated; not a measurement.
{"formula": "Ta4AlC3", "space_group": "P6_3/mmc", "property": "orbital make-up of the electronic states", "method": {"name": "r²SCAN, with Löwdin's projections of the states", "program": "our DFT code", "known_error": "In our tests on 61 crystals, our DFT code and VASP agreed within 0.05 eV on a centre and 1 point on a share nine times in ten, but another choice of orbitals often changes a share by 10 to 60% of itself, and typically moves a centre by 0.1 eV, or by 0.3 for an early metal's d and 0.7 for a metal's p."}, "notes": ["Our DFT code projects the states on free atoms' orbitals, made orthogonal by Löwdin's method, and our own script averages over energy, so counts and shares are approximate.", "A shell's centre is the mean energy of the middle 80% of its filled states, over all its element's atoms, and its marks are the means around their 10% and 90% points. Its count includes its share of the bonds, so a formally empty shell has one too.", "Energies are from the Fermi level, and states are counted down to −17 eV. A shell may have gaps between its marks, so its centre is a mean and needn't be a level. Weight in a distant band can pull a mark far out, and the centre too.", "Densities of states are of both spins, and are converged to about 5%, except beside narrow peaks and in dips. Those at the Fermi level are averaged over about 0.1 eV, so beside a steep edge they take in its tail.", "The rest of the states lies in shells that aren't named, such as most elements' outer s, or in no orbital, as between the atoms. Most metals' empty p shells aren't projected on, so their neighbours' counts and shares take in part of that weight.", "These states are calculated without spin–orbit coupling, which would split Ta 5d.", "The remaining notes are on the crystal's structure and ground state.", "A crystal with this formula and space group has been made, but this one began from another, predicted structure, and needn't have the same arrangement of atoms."], "structure": {"cell": {"a": 3.089, "c": 24.616}, "sites": [["Ta", "4f", "1/3", "2/3", 0.0547], ["Ta", "4f", "1/3", "2/3", 0.6593], ["Al", "2c", "1/3", "2/3", 0.25], ["C", "2a", 0, 0, 0], ["C", "4e", 0, 0, 0.1104]], "relaxed_in": "r²SCAN", "starting_structure": "a calculated one from the Open Quantum Materials Database"}, "values": {"filled_shells": {"Ta 5d": {"electrons_per_atom": 3.8, "centre_eV": -4.17, "lower_mark_eV": null, "upper_mark_eV": -0.9}, "Al 3p": {"electrons_per_atom": 2.2, "centre_eV": -3.57, "lower_mark_eV": -7.4, "upper_mark_eV": -1.6}, "C 2p": {"electrons_per_atom": 3.3, "centre_eV": -4.94, "lower_mark_eV": -7.1, "upper_mark_eV": -2.2}}, "states_at_the_fermi_level_per_eV_per_atom": 0.24, "mean_states_per_eV_per_atom_in_ranges_from_the_fermi_level": {"−1.5 to 0 eV": 0.29, "−0.3 to 0 eV": 0.23, "0 to 0.3 eV": 0.37, "0 to 1.5 eV": 0.44}, "shares_at_the_fermi_level_percent": {"Ta 5d": 79, "C 2p": 14, "Al 3p": 3, "the rest": 5}, "states_at_the_fermi_level_per_eV_per_atom_of_its_element": {"Ta 5d": 0.38, "Al 3p": 0.059, "C 2p": 0.087}}, "ground_state": {"method": "r²SCAN", "program": "our DFT code", "energy_above_hull_meV_per_atom": 76, "magnetic_order": "none"}, "notes_on_the_results": {"notes": ["Part of Ta 5d lies far down, among the s bands, which pull its lower mark down to −9.7 eV, so that isn't given as a value.", "Within 1.5 eV of the Fermi level the density of states, per eV and atom and averaged over about 0.1 eV, is highest (0.57) at the upper end of that range. Within 1.5 eV of the Fermi level it is lowest (0.21) at −0.10 eV.", "The remaining notes are on the crystal's structure and ground state.", "Another structure of this formula, a measured one (COD 4307746) in space group P6_3/mmc too but with its atoms arranged differently, lies 73 meV per atom below the crystal."]}, "run_times": {"this_property": ["Our DFT code, r²SCAN single point with density of states (16 atoms, 507 k-points, 1,728-point k-mesh for the density of states): 14 s on 16 vCPUs (AMD EPYC)."]}}